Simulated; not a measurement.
{"fragment": "OH", "formula": "HO", "face": "θ-CuAl₂(001)", "about": "Part of a network of reactions for the thermal atomic layer deposition of CuAl2 on itself. The slab was cut from the crystal at rev-vdW-DF2's lattice (a = 6.044, c = 4.870 Å), and is 7.1 Å thick, with its lowest 55% of atoms held and Al outermost. In rev-vdW-DF2 it had the lowest surface energy of 29 endings of 9 low-index faces that aren't polar, each in its smallest cell, at chemical potentials midway between those of the film's equilibria with its two neighbouring solids. In rev-vdW-DF2's tests of this slab with Cl, CO and an adatom, a finer k-mesh than the energies' moved an energy of adsorption by up to 0.07 eV (5.8%), a wider cell (where the site was the same) by 0.02 eV (1.8%), and more held layers by 0.10 eV (8.0%), where the percentages are of those energies' mean size. The film is taken to be this form of the crystal, though it may grow in another, or be amorphous.", "method": "Plane-wave PAW DFT. rev-vdW-DF2 made the structures and vibrations, from starts that learned potentials proposed, and r²SCAN+rVV10, optB88-vdW and RPBE are single points on those structures. optB88-vdW is close kin to rev-vdW-DF2, so their agreement shows little, and RPBE has no dispersion, so it binds large fragments too weakly. A star marks what is adsorbed. Each fragment is alone in its cell on a clean face, where a film that grows is crowded and rough. Energies are electronic, with no zero-point energy unless they say so. The slab is Al64Cu24, with its lowest 48 atoms held, in a cell of 1.46 nm² by 22.5 Å, with a dipole correction. Its k-mesh is 3×3 for structures and 3×3 for energies, which are extrapolated from a Gaussian smearing of 0.2 eV. Each energy had a search for lower electronic states. rev-vdW-DF2's also tested for a magnet, and the other methods have spin only where it found one. Free molecules and solids were relaxed in rev-vdW-DF2 too, in cells and meshes of their own, and each method has one cutoff for them and the slab. Atoms count as bonded within 1.22 times the sum of their covalent radii plus 0.1 Å, and hollows of different stacking aren't told apart. Wavenumbers are with the slab held still, so by the reduced mass the stretch of a bond to one of its atoms is too low, by up to about half where that atom is much the lighter.", "search": "The learned potential PET-MAD relaxed 32 starts, which were made by docking it at random sites. It then tried 16 changes to the lowest. Another learned potential relaxed 48 more starts. DFT relaxed 2 of the proposed structures.", "known_errors": ["Against 9 binding energies of H, O and small molecules on Ru, Rh and Ir, derived from measurements, the mean absolute error was 0.33 eV (29% of the mean size) in rev-vdW-DF2, 0.49 (43%) in r²SCAN+rVV10, 0.33 (29%) in optB88-vdW and 0.29 (25%) in RPBE. In rev-vdW-DF2, all of them were too strong. RPBE's error is mostly that of NH₃ and two alkanes, which it binds too weakly or not at all. In rev-vdW-DF2, 7 differences between them of over 0.2 eV (0.61 on average) were 25% off, and 100% had the right sign. So rev-vdW-DF2 missed our pass mark (0.2 eV and 25%, with differences under 50% off and 85% right in sign). Trends between faces are barely tested. No measured case had a halogen, a precursor or a large ligand, or was on Mo or a compound.", "A random 75 early fragments were searched again, about three times as hard and from another seed. In rev-vdW-DF2 that found a state over 0.1 eV lower (3% of a mean formation energy) in 6 of them, by at most 0.8 eV. The larger ones among them had had about 50 to 65 starts on PET-MAD, where later ones have 112."], "formation_energy_eV": {"reaction": "H2O(g) → OH* + 0.5 H2(g)", "rev-vdW-DF2": -1.49, "r²SCAN+rVV10": -1.74, "optB88-vdW": -1.57, "RPBE": -1.12, "range": "0.62 eV, 42% of their mean size (0.25 eV without RPBE)", "signs": "agree"}, "in_rev-vdW-DF2": {"bonded": "O to 2 Al", "bonds_to_the_slab_Å": {"O1–Al(s)": [1.91, 1.91]}, "own_bonds_Å": {"O1–H2": 0.98}, "bader_charge_e": -0.96, "bader_charges_e": {"O1": -1.52, "H2": 0.56}, "work_function_eV": {"clean": 4.06, "with_it": 3.85}, "largest_move_of_a_slab_atom_Å": 0.2, "wavenumbers_cm-1": "167 328 383 430 812 3577", "poses_and_their_eV_above_it_on_the_structures_mesh": [["O to 2 Al", 0.0], ["O to 2 Al", 0.29]], "structure_Å": "O1 0.00 0.00 1.18; H2 0.51 -0.51 1.85; Al(s) -1.03 -1.05 -0.04; Al(s) 1.05 1.02 -0.04"}, "run_times": ["a search for a fragment's poses with the learned potential PET-MAD (90 atoms): 143 s on 16 vCPUs (AMD EPYC).", "relaxations with a learned potential, and not DFT (90 atoms): 7 s on one shared H100.", "rev-vdW-DF2 relaxation of a slab, 3 runs (88 to 90 atoms): 45 to 88 s each on 16 vCPUs (AMD EPYC).", "rev-vdW-DF2 single point on a slab, with a search for lower electronic states, 3 runs (88 to 90 atoms): 23 to 221 s each on 16 vCPUs (AMD EPYC).", "r²SCAN+rVV10 single point on a slab, with a search for lower electronic states, 2 runs (88 to 90 atoms): 96 to 112 s each on 16 vCPUs (AMD EPYC).", "optB88-vdW single point on a slab, with a search for lower electronic states, 2 runs (88 to 90 atoms): 29 to 44 s each on 16 vCPUs (AMD EPYC).", "RPBE single point on a slab, with a search for lower electronic states, 2 runs (88 to 90 atoms): 27 to 28 s each on 16 vCPUs (AMD EPYC).", "rev-vdW-DF2 force constants of an adsorbate by finite differences in the DFT code (90 atoms): 201 s on 16 vCPUs (AMD EPYC)."]}